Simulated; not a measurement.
{"formula": "LuSF", "space_group": "R-3m", "property": "lattice thermal conductivity", "of": {"temperature_K": 300}, "method": {"name": "the phonons' Boltzmann equation with three-phonon, four-phonon and isotope scattering, and wave-like tunnelling between branches, on forces from r²SCAN", "program": "The DFT code, phono3py 4.13 and FourPhonon 1.3, with our own scripts for the force constants", "known_error": "In our test of r²SCAN near 300 K on 44 crystals that are bonded in three dimensions, it lay typically 13% above single crystals' measured values and 50% above polycrystals', and one in ten was off by a factor of 2."}, "notes": ["The conductivity is a mean over directions, for the perfect lattice as it is at 0 K, whether or not that survives to this temperature.", "The force constants were fitted to the forces in 124 randomly displaced supercells, with Born charges found by perturbation theory with r²SCAN.", "The strongest bonds set the cubic forces' share, which says little of a loosely held atom.", "The carriers' medians are weighted by the heat that each mode carries, and that of the free path needn't be the product of the other two. These medians follow whichever modes still carry the heat, so more scattering can raise them.", "Branches are counted from the lowest at each wavevector.", "The phonons' mesh has 2,025 wavevectors, and a listed mode's share of the heat is that of all its equivalent wavevectors together. The modes nearest Γ also stand for the longer waves that the mesh misses, so their shares, and those of the lowest frequencies, depend on the mesh.", "Tunnelling between branches is in the conductivity, and is left out of the shares of the heat and of the medians.", "An element's sites are numbered in the order in which the structure lists them.", "Wavevectors q are in the reciprocal axes of the conventional cell.", "The remaining notes are on the crystal's structure and ground state.", "A real form can lie above another if it is made at high pressure or temperature. DFT can also misrank two forms, as r²SCAN puts rutile above anatase, and hcp Co above bcc.", "The gap in r²SCAN is typically 20 to 30% too narrow, by our tests."], "caution": "The crystal's structure or ground state is in some doubt; see the notes after the results.", "structure": {"cell": {"a": 3.913, "c": 24.841}, "sites": [["Lu", "3a", 0, 0, 0], ["Lu", "3b", 0, 0, 0.5], ["S", "6c", 0, 0, 0.1088], ["F", "6c", 0, 0, 0.3189]], "relaxed_in": "r²SCAN", "starting_structure": "a measured one from the Crystallography Open Database"}, "values": {"conductivity_W_per_m_K": 5.7, "conductivity_by_axis_W_per_m_K": {"a": 5.6, "b": 5.6, "c": 6.0}, "isotopically_pure_conductivity_W_per_m_K": 5.7, "conductivity_in_100_nm_grains_W_per_m_K": 3.8, "conductivity_by_axis_within_one_100_nm_grain_W_per_m_K": {"a": 4.0, "b": 4.0, "c": 3.4}, "frequency_below_which_heat_is_carried_in_100_nm_grains_cm-1": {"50%": 67, "90%": 135}, "percent_of_heat_by_the_lowest_three_branches_in_100_nm_grains": 55, "lattice_thermal_diffusivity_mm2_per_s": 2.8, "isochoric_heat_capacity_MJ_per_m3_K": 2.03, "heat_carriers": {"median_free_path_nm": 37, "median_speed_km_per_s": 2.2, "median_lifetime_ps": 13, "percent_of_heat_capacity_that_carries_half_the_heat": 1.6}, "frequency_below_which_heat_is_carried_cm-1": {"50%": 53, "90%": 117}, "percent_of_heat_by_frequency_cm-1": {"0 to 20": 12, "20 to 40": 25, "40 to 60": 19, "60 to 80": 17, "80 to 100": 11, "100 to 120": 7, "120 to 140": 3, "140 to 160": 1, "160 to 180": 1, "over 180": 5}, "percent_of_heat_by_branch": {"1": 27, "2": 20, "3": 17, "4": 16, "5": 9, "6": 6, "7 to 18": 5}, "modes_that_carry_the_most_heat": [{"branch": 1, "at": "q = (1/15, 0, 0)", "equivalent_wavevectors": 6, "frequency_cm-1": 14, "speed_km_per_s": 2.1, "lifetime_ps": 220, "percent_of_heat": 4.1}, {"branch": 3, "at": "q = (0, 0, 1/3)", "equivalent_wavevectors": 2, "frequency_cm-1": 23, "speed_km_per_s": 5.0, "lifetime_ps": 130, "percent_of_heat": 3.0}, {"branch": 2, "at": "q = (0, 0, 1/3)", "equivalent_wavevectors": 2, "frequency_cm-1": 9, "speed_km_per_s": 2.0, "lifetime_ps": 680, "percent_of_heat": 2.3}, {"branch": 1, "at": "q = (0, 0, 1/3)", "equivalent_wavevectors": 2, "frequency_cm-1": 9, "speed_km_per_s": 2.0, "lifetime_ps": 680, "percent_of_heat": 2.3}, {"branch": 3, "at": "q = (1/15, 0, 0)", "equivalent_wavevectors": 6, "frequency_cm-1": 32, "speed_km_per_s": 4.7, "lifetime_ps": 23, "percent_of_heat": 2.1}, {"branch": 3, "at": "q = (0, 1/15, 1/3)", "equivalent_wavevectors": 6, "frequency_cm-1": 37, "speed_km_per_s": 4.6, "lifetime_ps": 30, "percent_of_heat": 2.0}, {"branch": 3, "at": "q = (1/15, 0, 1/3)", "equivalent_wavevectors": 6, "frequency_cm-1": 34, "speed_km_per_s": 4.2, "lifetime_ps": 31, "percent_of_heat": 1.8}, {"branch": 2, "at": "q = (1/15, 0, 0)", "equivalent_wavevectors": 6, "frequency_cm-1": 18, "speed_km_per_s": 2.8, "lifetime_ps": 42, "percent_of_heat": 1.3}], "heat_capacity_weighted_anharmonic_linewidth_percent_of_frequency": 3.3, "cubic_forces_at_classical_thermal_displacements_percent_of_harmonic": 17, "four_phonon_percent_of_heat_carrying_phonons_scattering": 7, "tunnelling_percent_of_conductivity": 4}, "ground_state": {"method": "r²SCAN", "program": "dft", "energy_above_hull_meV_per_atom": 22, "magnetic_order": "none"}, "notes_on_the_results": {"notes": ["The conductivity would be 8% higher without four-phonon scattering, and unchanged in the relaxation-time approximation.", "Our own correction for the longest sound waves, which phono3py's mesh samples poorly, gives 8% of the conductivity.", "The grains' walls are taken to scatter every phonon. The conductivity in grains includes 0.17 W/(m K) of tunnelling, which was calculated again with the walls' scattering added to the modes' widths. The values by axis within one grain include tunnelling.", "Tunnelling isn't calculated again for the mean values without four-phonon scattering and with one isotope of each element, but is held at 0.21 W/(m K).", "By the fitted force constants, the lowest optical mode at Γ is 46 cm⁻¹, moving the atoms mostly perpendicular to c, with 86% of its kinetic energy on Lu (47% on Lu1 and 39% on Lu2); and the lowest mode of the waves that double the cell, at q = (0, 0, 3/2), is 34 cm⁻¹, moving the atoms mostly perpendicular to c, with 86% of its kinetic energy on Lu (86% on Lu1) and 14% on F. Under 40 cm⁻¹ the fit can be off by tens of cm⁻¹, and can hide a weak instability. A mode can be low because its atoms are heavy, so these shares needn't show which atom is held most loosely.", "A separate calculation of its harmonic spectrum, by frozen waves, found no imaginary mode at its own wavevectors.", "The remaining notes are on the crystal's structure and ground state.", "The crystal lies 22 meV per atom above another structure of this formula, one from our own calculations in space group Pnma."]}, "run_times": {"this_property": ["Drawing of randomly displaced supercells: 1 s on 4 vCPUs (Intel Xeon).", "r²SCAN single point, 128 runs: from 6 s (18 atoms, 2×2×2 k-mesh) to 26 s (24 atoms, 16 k-points) on 4 vCPUs, summing to 32 min.", "r²SCAN DFPT permittivity and Born charges with their ground state (6 atoms, 100 k-points, further k-points of its own for the field's response): 31 s on 4 vCPUs (Intel Xeon).", "phono3py and FourPhonon, phonon Boltzmann transport with three-phonon scattering and randomly sampled four-phonon processes, after a fit of force constants to given forces (6 atoms, 2,025 three-phonon q-points): 2.8 min on 16 vCPUs (AMD EPYC).", "Together these used 2.9 vCPU-hours."]}}